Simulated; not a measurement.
{"formula": "Sc3PdAl3Ge2", "space_group": "P-62m", "property": "optical response and colour of a metal", "method": {"name": "r²SCAN", "program": "dft", "known_error": "In our tests on 21 metals, its reflectance near 633 nm missed the measured one by 4 percentage points in the median, but by 19 to 28 in copper, TiN and AuAl₂, and in an earlier test by 38 in VN."}, "notes": ["The spectrum is that of independent particles, without local fields or spin–orbit coupling. The free electrons' damping isn't calculated, but taken as 0.1 eV. The transitions between bands are smeared by 0.1 eV, and their lifetimes, which would smooth peaks and dips, are left out.", "A reflectance is a flat surface's at normal incidence, and the colour is that of its mirror reflection in daylight. They and ε are means over polarisations. The film is free-standing and has that mean ε, and the sunlight is AM1.5G. The sphere is far smaller than the wavelength, and a value for a range is a mean over photon energy. The dip is the lowest clear local minimum from 390 to 750 nm, and its place is only rough.", "The lowest plasmon is taken as the first energy at which ε₁ rises through zero with an ε₂ under 2, or under 5 if that zero is sharp. The strongest peak of energy loss can lie far higher. Over 8 eV ε₁ often grazes zero, so the plasmon can be many eV wide, and another zero could have counted. Its energy hasn't been tested against measurement."], "structure": {"cell": {"a": 6.679, "c": 4.069}, "sites": [["Sc", "3f", 0.4176, 0, 0], ["Pd", "1a", 0, 0, 0], ["Al", "3g", 0.7607, 0, 0.5], ["Ge", "2d", "1/3", "2/3", 0.5]], "relaxed_in": "r²SCAN", "starting_structure": "a calculated one from the Open Quantum Materials Database"}, "values": {"unscreened_plasma_energy_of_free_electrons_eV": 3.05, "least_unscreened_plasma_energy_over_polarisations_eV": 2.53, "polarisation_of_plasmon_and_onset": "across c", "lowest_plasmon_eV": 15.91, "interband_onset_eV": null, "reflectance_percent": {"450 nm": 49, "550 nm": 51, "633 nm": 51, "650 nm": 51}, "permittivity_at_633_nm": {"ε1": 8.4, "ε2": 22}, "dip_in_reflectance": {"wavelength_nm": 400, "reflectance_percent": 45}, "interband_ε2": {"0.5 eV": 31, "0.75 eV": 14, "1 eV": 22, "1.25 eV": 23, "1.5 eV": 23, "2 eV": 23, "3 eV": 14, "5 eV": 10}, "colour_CIELAB": {"L*": 77, "a*": -2, "b*": 2, "C*": 3}, "sunlight_absorbed_by_an_opaque_piece_percent": 48, "daylight_through_a_10_nm_film_percent": 20, "width_of_hyperbolic_range_eV": 0.0, "absorption_of_a_small_sphere_in_water_um2_per_um3": {"400 to 700 nm": 12, "700 to 1350 nm": 4.3}, "mean_interband_ε2_from_800_to_2500_nm": 21}, "ground_state": {"method": "r²SCAN", "program": "dft", "energy_above_hull_meV_per_atom": 0, "magnetic_order": "none"}, "notes_on_the_results": {"notes": ["The free electrons' plasma energy is 3.05 eV (3.3 across c and 2.5 along c). The plasmon is given for light polarised across c, where the crystal conducts best. That polarisation's ε₁ first rises through zero at 0.79 eV, but with an ε₂ of 16 that is too damped to count as a plasmon. The lowest zero that is sharp, or has little loss, is the plasmon at 15.91 eV.", "Up to 8 eV, the mean ε₂ of the transitions between bands has a local peak of 26 at 1.2 eV. For light polarised across c, the ε₂ of the transitions between bands is already over 1 at 0.3 eV, the lowest energy that is looked at, so no onset is given. A clear window, in which it stays under 1 just above the plasmon, is looked for only where the plasmon lies under 5 eV.", "At 633 nm, depending on the polarisation, it reflects 50% across c and 54% along c, a contrast of 4 points.", "The absorption of a small sphere of it in water has no strong, clear peak between 0.5 and 5 eV, but rises to 51 μm² per μm³ by 5 eV. The sphere's plasmon needs ε₁ near −3.5 and a small ε₂.", "From 2.46 eV to 2.93 eV, ε₁ is negative for one polarisation and positive for another, and that is the widest of several such stretches. But to count as hyperbolic it has to be larger in size than ε₂ in both, and no such range is 0.05 eV wide. Within that stretch it comes nearest at 2.84 eV, where ε is −0.58 + 17i across c and 4.4 + 13i along c."]}, "run_times": {"this_property": ["r²SCAN single point with independent-particle optics (9 atoms, 539 k-points, 67 empty bands): 14 min on 4 vCPUs (AMD EPYC)."]}}